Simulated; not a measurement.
{"formula": "NaHg2I5", "space_group": "P1", "property": "electric field gradients and quadrupole couplings", "method": {"name": "r²SCAN+rVV10", "program": "dft", "known_error": "These runs use's own PAW data, which differ from the ground state's."}, "notes": ["The gradients are for atoms at rest. Vzz is the tensor's principal value of largest size. A coupling is the size of eQVzz/h, for the isotope's tabulated quadrupole moment Q (Stone, IAEA, INDC(NDS)-0833, 2021). A site's number counts its element's sites in the structure's order.", "Spin–orbit coupling is left out, which can move the gradients at and beside Hg and I. In our tests it moved some heavy elements' by next to nothing, and Bi's in Bi₂Se₃ by over half.", "The remaining notes are on the crystal's structure and ground state.", "The gap of a halide in r²SCAN+rVV10 is typically 25 to 35% too narrow, by our tests.", "With spin–orbit coupling a gap in r²SCAN+rVV10 is usually too narrow, so it needn't be nearer the real one than the gap without."], "caution": "Some of these results are doubtful; see the notes after them.", "values": {"sites": {"Na": {"Vzz_1e21_V_per_m2": -0.32, "asymmetry": 0.6, "isotope": "23Na", "quadrupole_coupling_size_MHz": 0.804, "highest_NQR_line_MHz": 0.426}, "Hg1": {"Vzz_1e21_V_per_m2": -21.0, "asymmetry": 0.96, "Vzz_axis": "at 21° to its shortest bond (to I)", "isotope": "201Hg", "quadrupole_coupling_size_MHz": 196, "highest_NQR_line_MHz": 112}, "Hg2": {"Vzz_1e21_V_per_m2": 26.1, "asymmetry": 0.69, "Vzz_axis": "at 84° to its shortest bond (to I)", "isotope": "201Hg", "quadrupole_coupling_size_MHz": 244, "highest_NQR_line_MHz": 132}, "I1": {"Vzz_1e21_V_per_m2": 67.4, "asymmetry": 0.15, "isotope": "127I", "quadrupole_coupling_size_MHz": 1121, "highest_NQR_line_MHz": 335}, "I2": {"Vzz_1e21_V_per_m2": 54.5, "asymmetry": 0.38, "isotope": "127I", "quadrupole_coupling_size_MHz": 906, "highest_NQR_line_MHz": 264}, "I3": {"Vzz_1e21_V_per_m2": -42.5, "asymmetry": 0.57, "isotope": "127I", "quadrupole_coupling_size_MHz": 707, "highest_NQR_line_MHz": 201}, "I4": {"Vzz_1e21_V_per_m2": -38.8, "asymmetry": 0.9, "isotope": "127I", "quadrupole_coupling_size_MHz": 645, "highest_NQR_line_MHz": 174}, "I5": {"Vzz_1e21_V_per_m2": 52.6, "asymmetry": 0.84, "isotope": "127I", "quadrupole_coupling_size_MHz": 875, "highest_NQR_line_MHz": 238}}}, "structure": {"cell": {"a": 6.301, "b": 7.615, "c": 7.722, "alpha": 80.69, "beta": 68.72, "gamma": 66.56}, "sites": [["Na", "1a", 0, 0, 0], ["Hg", "1a", 0.4003, 0.1738, 0.3209], ["Hg", "1a", 0.5963, 0.5953, 0.5157], ["I", "1a", 0.206, 0.61, 0.8211], ["I", "1a", 0.4812, 0.0208, -0.0081], ["I", "1a", 0.635, 0.4493, 0.1854], ["I", "1a", 0.8163, 0.8667, 0.431], ["I", "1a", 0.9894, 0.2504, 0.6248]], "relaxed_in": "r²SCAN+rVV10", "starting_structure": "a calculated one from the Alexandria database"}, "ground_state": {"method": "r²SCAN+rVV10", "program": "dft", "energy_above_hull_meV_per_atom": 46, "magnetic_order": "none"}, "notes_on_the_results": {"notes": ["We haven't compared a gradient at Hg1 and Hg2 with measurement, so the known error doesn't cover it.", "Where the asymmetry is near 1, Vzz's sign and axis say little."]}, "run_times": {"this_property": ["r²SCAN+rVV10 single point with electric field gradients (8 atoms, 140 k-points): 78 s on 4 vCPUs (Intel Xeon)."]}}